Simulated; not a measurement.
{"formula": "LaCe3Pr2N6", "space_group": "C2/m", "property": "magnetic ground state among collinear orders", "method": {"name": "r²SCAN", "program": "our DFT code", "known_error": "On compounds of Ce, Yb and the actinides in our tests, it told rightly whether a magnet has a net moment or is an antiferromagnet in 29 of 41, and gave moments to 30 of 43 that have no magnetic order. Its competing phases and elements may have used any of our builds. Put on one zero, their energies agreed within 0.13 meV per atom in nine of ten, but about one magnetic run in fifty ended in another state."}, "notes": ["The moments are spins alone, and a site's is that within a sphere whose radius is about 0.4 of its atom's shortest bond.", "A label such as Ce1 counts that element's sites, in the structure's order.", "Pr is calculated as trivalent, with its 4f electrons held in the core, so their moment and levels are left out. Its PAW file is pslibrary's, regenerated with an added f projector that was set by agreement with VASP.", "r²SCAN leaves the 4f electron of trivalent Ce at the Fermi level, which can make an insulator a metal. A partly filled 4f shell has several states in r²SCAN, and a calculation can end in one that is up to 0.1 eV per atom above the lowest.", "r²SCAN can give a metal moments that are too large, or that the real one lacks, and can choose the wrong order.", "The moment on Ce is the spin alone, without the orbital moment, which opposes the spin and is usually larger."], "caution": "Some of these results are doubtful; see the notes after them.", "values": {"magnetic_order_without_the_4f_moments_of_Pr": "antiferromagnetic", "kind_of_order_is_decided_in_this_method": false, "net_moment_without_the_4f_moments_of_Pr_μB_per_formula_unit": 0.0, "site_moments_without_the_4f_moments_of_Pr_μB": {"Ce1": [0.41, -0.41], "Ce2": [0.45, -0.45]}, "list_of_orders": [{"order": "the ground state's order (spins opposed in none of the Ce2–Ce2 pairs at 3.63 Å, none of the Ce1–Ce2 pairs at 3.64 Å, 2/5 of the Ce2–Ce2 pairs at 6.29 Å and all at 6.34 Å)", "energy_meV_per_magnetic_atom": -1.6}, {"order": "parallel spins", "energy_meV_per_magnetic_atom": 0}, {"order": "spins opposed in half of the Ce2–Ce2 pairs at 3.63 Å, none of the Ce1–Ce2 pairs at 3.64 Å, 2/5 of the Ce2–Ce2 pairs at 6.29 Å and all at 6.34 Å", "energy_meV_per_magnetic_atom": 4.6}]}, "structure": {"cell": {"a": 15.868, "b": 3.634, "c": 7.284, "beta": 103.43}, "sites": [["La", "2a", 0, 0, 0], ["Ce", "2c", 0, 0, 0.5], ["Ce", "4i", 0.3327, 0, 0.1673], ["Pr", "4i", 0.3328, 0, 0.6655], ["N", "4i", 0.1634, 0, 0.5916], ["N", "4i", 0.1711, 0, 0.0747], ["N", "4i", 0.4964, 0, 0.2618]], "relaxed_in": "r²SCAN", "starting_structure": "a calculated one from the Alexandria database"}, "ground_state": {"method": "r²SCAN", "program": "our DFT code", "energy_above_hull_meV_per_atom": 0}, "notes_on_the_results": {"notes": ["By their coarse meshes of k-points, the list's energies can be several meV off.", "The magnetic order is undecided, since the lowest states are too close to rank with confidence. One of them has a net moment of 1.6 μB per formula unit, and the values are for another. Spins are parallel out to 3.64 Å, and opposed in 2/5 of the Ce2–Ce2 pairs at 6.29 Å and in 1/4 of the Ce1–Ce2 pairs at 6.30 Å.", "This is the lowest state found from 15 collinear starts. The list's distances and energies, per Ce, are from rougher runs with fewer k-points, on the structure relaxed from parallel spins. With the full k-points, and relaxed only where that promised a gain, this state lies 1.8 meV per Ce below parallel spins. Relaxing this order promised next to no gain, so its structure is the one to which the parallel start relaxed. The list leaves out further states, from +4.7 up."]}}